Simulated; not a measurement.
{"series": "Core levels after adsorption of the hydrides of C, N, O and F on bare anatase TiO₂(101)", "what_changes": "the element", "about": "These values are gathered from the members' own records, and the series may have further members that aren't given here. A pair of members is compared in the methods that have both. The methods disagree on it if two put it in opposite orders, each by more than any stated margin, and it's otherwise too close to tell if one is within that margin. Signs are counted likewise. A percentage is null where the mean size is within the margin. Agreement between methods doesn't show that they're right.", "quantities": [{"quantity": "shift of the named atom's line from the free molecule's, in eV", "methods_and_checks": ["Plane-wave PAW DFT in VASP 6.6.1, as the difference of total energies with and without a core hole, corrected on a surface for the hole's periodic images. Each functional takes the same structure, which r²SCAN+rVV10 in our DFT code relaxed, mostly from a learned potential's proposal. Each element's binding energies are tied to one measured line, so the functionals' agreement on their size shows little, and it's their changes between members that test them. The runs have a frozen core, and on our test molecules r²SCAN's 2p shifts of Al, Si, P and S were on average 6 to 7% larger than all-electron PySCF's, by up to 0.6 eV, and some metals' were off by as large a share or more. A small shift whose initial- and final-state parts nearly cancel can be off by a larger one. A member with unlike atoms of an element gives the sort that its note names. Unless the quantity names an element, that atom can be of another element from one member to the next, as the one that binds comes first. Outside metals each face has its own zero, its vacuum level, so a change of binding energy between faces includes that of their potentials, and spectra wouldn't show it as it stands. Members can differ in their site and coverage, and their own records have the known errors."], "members": [{"member": "NH3", "note": "1s of N in NH3, bonded to 3 H, and to Ti of the surface; counted from free NH3's N bonded to 3 H", "r²SCAN": 0.36, "HSE06": 0.44, "PBEsol": 0.25}, {"member": "H2O", "note": "1s of O in H2O, bonded to 2 H, and to Ti of the surface; counted from free H2O's O bonded to 2 H", "r²SCAN": -0.52, "HSE06": -0.45, "PBEsol": -0.67}, {"member": "HF", "note": "1s of F in HF, bonded to H, and to Ti of the surface; counted from free HF's F bonded to H; its sort is unchecked against measurements", "r²SCAN": -1.77, "HSE06": -1.74, "PBEsol": -1.95}], "agreement": {"margin": 0.1, "all methods": {"on_each_member's_sign": {"agree": 3, "disagree": 0}, "on_each_pair's_order": {"agree": 3, "disagree": 0}}, "HSE06 against r²SCAN": {"on_each_member's_sign": {"agree": 3, "disagree": 0}, "on_each_pair's_order": {"agree": 3, "disagree": 0}, "mean_difference": 0.06, "mean_absolute_difference_as_percent_of_the_mean_size": 6.8, "mean_absolute_difference_in_changes_between_members_as_percent_of_their_mean_size": 2.3}, "PBEsol against r²SCAN": {"on_each_member's_sign": {"agree": 3, "disagree": 0}, "on_each_pair's_order": {"agree": 3, "disagree": 0}, "mean_difference": -0.147, "mean_absolute_difference_as_percent_of_the_mean_size": 16.6, "mean_absolute_difference_in_changes_between_members_as_percent_of_their_mean_size": 3.3}}}, {"quantity": "shift from the substrate's own line, of a surface atom that the species has changed, in eV", "methods_and_checks": ["Plane-wave PAW DFT in VASP 6.6.1, as the difference of total energies with and without a core hole, corrected on a surface for the hole's periodic images. Each functional takes the same structure, which r²SCAN+rVV10 in our DFT code relaxed, mostly from a learned potential's proposal. Each element's binding energies are tied to one measured line, so the functionals' agreement on their size shows little, and it's their changes between members that test them. The runs have a frozen core, and on our test molecules r²SCAN's 2p shifts of Al, Si, P and S were on average 6 to 7% larger than all-electron PySCF's, by up to 0.6 eV, and some metals' were off by as large a share or more. A small shift whose initial- and final-state parts nearly cancel can be off by a larger one. A member with unlike atoms of an element gives the sort that its note names. Unless the quantity names an element, that atom can be of another element from one member to the next, as the one that binds comes first. Outside metals each face has its own zero, its vacuum level, so a change of binding energy between faces includes that of their potentials, and spectra wouldn't show it as it stands. Members can differ in their site and coverage, and their own records have the known errors."], "members": [{"member": "NH3", "note": "2p3/2 of surface Ti bonded to 5 O, and to N of the species", "r²SCAN": 0.03, "HSE06": -0.01, "PBEsol": 0.03}, {"member": "H2O", "note": "2p3/2 of surface Ti bonded to 5 O, and to O of the species", "r²SCAN": 0.07, "HSE06": 0.05, "PBEsol": 0.07}, {"member": "HF", "note": "2p3/2 of surface Ti bonded to 5 O, and to F of the species; its sort is unchecked against measurements", "r²SCAN": 0.03, "HSE06": -0.01, "PBEsol": 0.04}], "agreement": {"margin": 0.1, "all methods": {"on_each_member's_sign": {"agree": 0, "disagree": 0, "too_close_to_tell": 3}, "on_each_pair's_order": {"agree": 0, "disagree": 0, "too_close_to_tell": 3}}, "HSE06 against r²SCAN": {"on_each_member's_sign": {"agree": 0, "disagree": 0, "too_close_to_tell": 3}, "on_each_pair's_order": {"agree": 0, "disagree": 0, "too_close_to_tell": 3}, "mean_difference": -0.0333, "mean_absolute_difference_as_percent_of_the_mean_size": null, "mean_absolute_difference_in_changes_between_members_as_percent_of_their_mean_size": null}, "PBEsol against r²SCAN": {"on_each_member's_sign": {"agree": 0, "disagree": 0, "too_close_to_tell": 3}, "on_each_pair's_order": {"agree": 0, "disagree": 0, "too_close_to_tell": 3}, "mean_difference": 0.00333, "mean_absolute_difference_as_percent_of_the_mean_size": null, "mean_absolute_difference_in_changes_between_members_as_percent_of_their_mean_size": null}}}]}